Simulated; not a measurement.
{"formula": "PtCuSn2", "space_group": "P-3m1", "property": "surface energy and work function", "of": {"face": "(1 0 -1 1)", "terminations": ["Pt, with Sn at 1.23 Å beneath it as cut", "Sn, with Cu at 0.25 Å beneath it as cut"]}, "method": {"name": "r²SCAN on a slab", "program": "dft", "known_error": "In our r²SCAN tests, work functions were 0.2 eV too low on average and up to 0.7 (37 faces of 16 crystals), and five elements' mean surface energies within 21% of measurement; compounds' are untested."}, "notes": ["The surface stress is rough: in our test on one face of a metal, it went from 0.8 to 1.9 N/m with the mesh and the thickness.", "The cut breaks 11.4 Pt–Sn (2.73 Å), 7.6 Cu–Sn (2.72 Å) and 3.8 Pt–Cu (2.63 Å) bonds per nm², for the two new faces together.", "The slab's two sides differ, so its energy and stress are their means, and any pair of numbers is in the order of the terminations.", "The slab is bare and stoichiometric. A learned potential (PET-OMat) chose its cut and starting positions, from which r²SCAN relaxed it, with its middle held. A reconstruction may have been missed, and no other thickness was tried.", "The values leave out spin–orbit coupling."], "values": {"mean_surface_energy_J_per_m2": 1.23, "work_function_eV": [4.69, 4.42], "mean_tensile_surface_stress_averaged_over_directions_N_per_m": 0.6, "outer_atoms_move_out_from_slab_middle_A": [{"Pt": -0.24}, {"Sn": 0.09}]}, "structure": {"cell": {"a": 4.139, "c": 5.259}, "sites": [["Pt", "1a", 0, 0, 0], ["Cu", "1b", 0, 0, 0.5], ["Sn", "2d", "1/3", "2/3", 0.2517]], "relaxed_in": "r²SCAN", "starting_structure": "a calculated one from the Open Quantum Materials Database", "slab": {"atoms": 20, "thickness_A": 14.8, "surface_cell": {"a": 4.14, "b": 6.69, "gamma": 72.0}}}, "ground_state": {"method": "r²SCAN", "program": "dft", "energy_above_hull_meV_per_atom": 7, "magnetic_order": "none"}, "notes_on_the_results": {"notes": ["Another cut of this face gives 1.21 J/m²."]}, "run_times": {"this_property": ["The learned potential PET-OMat, first guess at the structure, which DFT may not use (4 atoms): 10 s on 4 vCPUs (AMD EPYC).", "The learned potential PET-OMat, screening and relaxations of candidate slabs, 3 runs (at most 112 atoms): from 31 s (1 face) to 2.4 min (12 faces) on 16 vCPUs (AMD EPYC), summing to 3.9 min.", "r²SCAN relaxation in a fixed cell, 5 runs (cell with vacuum): from 16 s (16 atoms, 63 k-points, 5 steps) to 3.2 min (40 atoms, 30 k-points, 5 steps) on 16 vCPUs, summing to 6.2 min.", "r²SCAN single point, 6 runs: from 13 s (8 atoms, 1,456 k-points) to 2.4 min (40 atoms, 63 k-points, cell with vacuum) on 16 vCPUs, summing to 6.4 min.", "r²SCAN single point, 4 runs: from 30 s (4 atoms, 2,548 k-points) to 3.2 min (4 atoms, 4,312 k-points) on 4 vCPUs (Intel Xeon), summing to 7.2 min.", "Together these used 4.9 vCPU-hours.", "These runs were for 5 cuts of its faces together."]}}